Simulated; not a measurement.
{"formula": "Pt2SeS", "space_group": "P-4m2", "property": "lattice thermal conductivity", "of": {"temperature_K": 300}, "method": {"name": "the phonons' Boltzmann equation with three-phonon, four-phonon and isotope scattering, and wave-like tunnelling between branches, on forces from r²SCAN", "program": "The DFT code, phono3py 4.13 and FourPhonon 1.3, with our own scripts for the force constants", "known_error": "In our test of r²SCAN near 300 K on 44 crystals that are bonded in three dimensions, it lay typically 13% above single crystals' measured values and 50% above polycrystals', and one in ten was off by a factor of 2."}, "notes": ["Se and S are ordered here on sites with like surroundings, over which a real sample may mix them at random. The conductivity is the ordered model's. Scattering by disorder is left out, so the disordered alloy's may be several times lower, above all where it mixes unlike masses.", "The conductivity is a mean over directions, for the perfect lattice as it is at 0 K, whether or not that survives to this temperature.", "The force constants were fitted to the forces in 128 randomly displaced supercells, with Born charges found by perturbation theory with r²SCAN.", "The strongest bonds set the cubic forces' share, which says little of a loosely held atom.", "The carriers' medians are weighted by the heat that each mode carries, and that of the free path needn't be the product of the other two. These medians follow whichever modes still carry the heat, so more scattering can raise them.", "Branches are counted from the lowest at each wavevector.", "The phonons' mesh has 3,971 wavevectors, and a listed mode's share of the heat is that of all its equivalent wavevectors together. The modes nearest Γ also stand for the longer waves that the mesh misses, so their shares, and those of the lowest frequencies, depend on the mesh.", "The grains' walls are taken to scatter every phonon. The values by axis within one grain include tunnelling.", "Wavevectors q are in the reciprocal axes of the conventional cell.", "The values leave out spin–orbit coupling."], "caution": "Some of these results are doubtful; see the notes after them.", "values": {"conductivity_W_per_m_K": 49, "conductivity_by_axis_W_per_m_K": {"a": 51, "b": 51, "c": 43}, "isotopically_pure_conductivity_W_per_m_K": 50, "conductivity_in_100_nm_grains_W_per_m_K": 17, "conductivity_by_axis_within_one_100_nm_grain_W_per_m_K": {"a": 17, "b": 17, "c": 15}, "frequency_below_which_heat_is_carried_in_100_nm_grains_cm-1": {"50%": 69, "90%": 121}, "percent_of_heat_by_the_lowest_three_branches_in_100_nm_grains": 80, "lattice_thermal_diffusivity_mm2_per_s": 26, "isochoric_heat_capacity_MJ_per_m3_K": 1.86, "heat_carriers": {"median_free_path_nm": 220, "median_speed_km_per_s": 2.4, "median_lifetime_ps": 82, "percent_of_heat_capacity_that_carries_half_the_heat": 2.9}, "frequency_below_which_heat_is_carried_cm-1": {"50%": 50, "90%": 100}, "percent_of_heat_by_frequency_cm-1": {"0 to 20": 9, "20 to 40": 28, "40 to 60": 26, "60 to 80": 16, "80 to 100": 11, "100 to 120": 6, "over 120": 4}, "percent_of_heat_by_branch": {"1": 33, "2": 35, "3": 23, "4": 3, "5": 4, "6": 1, "7 to 12": 0}, "modes_that_carry_the_most_heat": [{"branch": 3, "at": "q = (1/19, 0, 0)", "equivalent_wavevectors": 4, "frequency_cm-1": 21, "speed_km_per_s": 4.1, "lifetime_ps": 730, "percent_of_heat": 2.5}, {"branch": 3, "at": "q = (1/19, 0, 1/11)", "equivalent_wavevectors": 8, "frequency_cm-1": 31, "speed_km_per_s": 4.6, "lifetime_ps": 310, "percent_of_heat": 2.3}, {"branch": 3, "at": "q = (1/19, 1/19, 1/11)", "equivalent_wavevectors": 8, "frequency_cm-1": 34, "speed_km_per_s": 4.4, "lifetime_ps": 240, "percent_of_heat": 1.4}, {"branch": 3, "at": "q = (0, 0, 1/11)", "equivalent_wavevectors": 2, "frequency_cm-1": 26, "speed_km_per_s": 5.2, "lifetime_ps": 500, "percent_of_heat": 1.4}, {"branch": 2, "at": "q = (1/19, 0, 1/11)", "equivalent_wavevectors": 8, "frequency_cm-1": 16, "speed_km_per_s": 2.4, "lifetime_ps": 670, "percent_of_heat": 1.3}, {"branch": 2, "at": "q = (2/19, 1/19, 0)", "equivalent_wavevectors": 8, "frequency_cm-1": 22, "speed_km_per_s": 3.3, "lifetime_ps": 370, "percent_of_heat": 1.1}, {"branch": 1, "at": "q = (2/19, 1/19, 1/11)", "equivalent_wavevectors": 16, "frequency_cm-1": 21, "speed_km_per_s": 2.1, "lifetime_ps": 420, "percent_of_heat": 1.0}, {"branch": 3, "at": "q = (1/19, 1/19, 0)", "equivalent_wavevectors": 4, "frequency_cm-1": 24, "speed_km_per_s": 3.5, "lifetime_ps": 480, "percent_of_heat": 1.0}], "heat_capacity_weighted_anharmonic_linewidth_percent_of_frequency": 0.31, "cubic_forces_at_classical_thermal_displacements_percent_of_harmonic": 14, "four_phonon_percent_of_heat_carrying_phonons_scattering": 9, "tunnelling_percent_of_conductivity": 0}, "structure": {"cell": {"a": 3.58, "c": 6.277}, "sites": [["Pt", "2g", 0, 0.5, 0.26], ["Se", "1a", 0, 0, 0], ["S", "1d", 0, 0, 0.5]], "relaxed_in": "r²SCAN", "starting_structure": "a calculated one, made by putting other elements into a structure from the Materials Project or the Crystallography Open Database and relaxing it with the learned potential PET-OMat"}, "ground_state": {"method": "r²SCAN", "program": "dft", "energy_above_hull_meV_per_atom": 23, "magnetic_order": "none"}, "notes_on_the_results": {"notes": ["The conductivity would be 11% higher without four-phonon scattering, and 4% lower in the relaxation-time approximation.", "Our own correction for the longest sound waves, which phono3py's mesh samples poorly, gives 6% of the conductivity.", "By the fitted force constants, the lowest optical mode at Γ is 99 cm⁻¹, moving the atoms mostly perpendicular to c, with 96% of its kinetic energy on Pt; and the lowest mode of the waves that double the cell, at Z, is 29 cm⁻¹, moving the atoms mostly perpendicular to c, with 68% of its kinetic energy on Pt and 23% on Se. Under 40 cm⁻¹ the fit can be off by tens of cm⁻¹, and can hide a weak instability. A mode can be low because its atoms are heavy, so these shares needn't show which atom is held most loosely.", "A separate calculation of its harmonic spectrum, by frozen waves, found no imaginary mode at its own wavevectors.", "The remaining notes are on the crystal's structure and ground state.", "At its size, the gap in r²SCAN is typically 20 to 40% too narrow, by our tests, and can be under half the real one."]}, "run_times": {"this_property": ["Drawing of randomly displaced supercells: 1 s on 4 vCPUs (AMD EPYC).", "r²SCAN single point, 122 runs: from 10 s (16 atoms, 18 k-points) to 40 s (32 atoms, 12 k-points) on 4 vCPUs (AMD EPYC), summing to 42 min.", "r²SCAN single point, 10 runs: from 11 s (32 atoms, 16 k-points) to 24 s (32 atoms, 3×3×3 k-mesh) on 16 vCPUs (AMD EPYC), summing to 2.8 min.", "r²SCAN DFPT permittivity and Born charges with their ground state (4 atoms, 486 k-points, 1,152-point k-mesh for the density and further k-points of its own for the field's response): 63 s on 4 vCPUs (AMD EPYC 9R45).", "phono3py and FourPhonon, phonon Boltzmann transport with three-phonon scattering and randomly sampled four-phonon processes, after a fit of force constants to given forces (4 atoms, 3,971 three-phonon q-points): 3.2 min on 16 vCPUs (AMD EPYC).", "Together these used 4.5 vCPU-hours."]}}